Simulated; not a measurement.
{"formula": "Sr2PtAuP2", "space_group": "P-6m2", "property": "orbital make-up of the electronic states", "method": {"name": "r²SCAN, with Löwdin's projections of the states", "program": "our DFT code", "known_error": "In our tests on 61 crystals, our DFT code and VASP agreed within 0.05 eV on a centre and 1 point on a share nine times in ten, but another choice of orbitals often changes a share by 10 to 60% of itself, and typically moves a centre by 0.1 eV, or by 0.3 for an early metal's d and 0.7 for a metal's p."}, "notes": ["Our DFT code projects the states on free atoms' orbitals, made orthogonal by Löwdin's method, and our own script averages over energy, so counts and shares are approximate.", "A shell's centre is the mean energy of the middle 80% of its filled states, over all its element's atoms, and its marks are the means around their 10% and 90% points. Its count includes its share of the bonds, so a formally empty shell has one too.", "Energies are from the Fermi level, and states are counted down to −12 eV, or −17 for P 3p. A shell may have gaps between its marks, so its centre is a mean and needn't be a level. Weight in a distant band can pull a mark far out, and the centre too.", "Densities of states are of both spins, and are converged to about 5%, except beside narrow peaks and in dips. Those at the Fermi level are averaged over about 0.1 eV, so beside a steep edge they take in its tail.", "The rest of the states lies in shells that aren't named, such as most elements' outer s, or in no orbital, as between the atoms. Most metals' empty p shells aren't projected on, so their neighbours' counts and shares take in part of that weight.", "The empty d shell of Sr is projected on for the shares, and not for the counts.", "The d shell of Sr is wide enough to take in part of the neighbours' states, so its weight at the Fermi level can be too high.", "These states are calculated without spin–orbit coupling, which would split Au 5d and Pt 5d."], "values": {"filled_shells": {"Pt 5d": {"electrons_per_atom": 9.2, "centre_eV": -3.18, "lower_mark_eV": -5.1, "upper_mark_eV": -1.2}, "Au 5d": {"electrons_per_atom": 9.7, "centre_eV": -5.2, "lower_mark_eV": -6.5, "upper_mark_eV": -3.3}, "P 3p": {"electrons_per_atom": 4.3, "centre_eV": -3.14, "lower_mark_eV": -6.1, "upper_mark_eV": -0.6}}, "states_at_the_fermi_level_per_eV_per_atom": 0.19, "mean_states_per_eV_per_atom_in_ranges_from_the_fermi_level": {"−1.5 to 0 eV": 0.56, "−0.3 to 0 eV": 0.36, "0 to 0.3 eV": 0.16, "0 to 1.5 eV": 0.23}, "shares_at_the_fermi_level_percent": {"P 3p": 42, "Pt 5d": 22, "Sr 4d": 16, "Au 5d": 7, "the rest": 13}, "states_at_the_fermi_level_per_eV_per_atom_of_its_element": {"Sr 4d": 0.091, "Pt 5d": 0.25, "Au 5d": 0.075, "P 3p": 0.24}}, "structure": {"cell": {"a": 4.2, "c": 8.86}, "sites": [["Sr", "2g", 0, 0, 0.2409], ["Pt", "1c", "1/3", "2/3", 0], ["Au", "1f", "2/3", "1/3", 0.5], ["P", "1d", "1/3", "2/3", 0.5], ["P", "1e", "2/3", "1/3", 0]], "relaxed_in": "r²SCAN", "starting_structure": "a calculated one from the Open Quantum Materials Database"}, "ground_state": {"method": "r²SCAN", "program": "our DFT code", "energy_above_hull_meV_per_atom": 11, "magnetic_order": "none"}, "notes_on_the_results": {"notes": ["Within 1.5 eV of the Fermi level the density of states, per eV and atom and averaged over about 0.1 eV, is highest (0.73) at −1.45 eV. It stays above half of that from −2.28 to −0.73 eV, which reaches beyond those 1.5 eV. Within 1.5 eV of the Fermi level it is lowest (0.13) at +0.65 eV."]}, "run_times": {"this_property": ["Our DFT code, r²SCAN single point with density of states, 2 runs (6 atoms, 400 k-points, 2,592-point k-mesh for the density of states): 38 to 40 s each on 4 vCPUs (AMD EPYC).", "Of these, the runs added for the analysis of the shells (methods run: r²SCAN) used 2.5 vCPU-minutes.", "Of these, the runs added for the analysis of the Fermi level (methods run: r²SCAN) used 2.7 vCPU-minutes.", "A calculation may also rest on runs that weren't added for it."]}}